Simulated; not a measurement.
{"formula": "LaS2", "space_group": "P2_1/c", "property": "infrared spectrum", "method": {"name": "r²SCAN, from the harmonic vibrations at Γ and the Born charges", "program": "dft", "known_error": "In our tests of r²SCAN on 200 measured infrared and Raman lines of 41 crystals, half of the frequencies were within 1.6% and nine in ten within 7%, soft ones worst, but no intensity was compared with a measurement."}, "notes": ["By symmetry, the optical modes are 9Ag + 9Bg, seen in Raman spectra alone; and 8Au + 7Bu, seen in infrared spectra alone.", "The lines are at their harmonic, transverse frequencies. Stability away from Γ wasn't calculated. Intensities are areas, averaged over directions and for a mole of the formula as it's written. A relative one has the largest as 100, and is null where symmetry forbids the line. Brackets give the direction of the field that is absorbed. Only the main shares of the kinetic energy are given. A line with no motion named may still stretch bonds."], "values": {"infrared_active_lines": 15, "strongest_line_cm-1": 197, "its_intensity_km_per_mol": 378, "total_intensity_km_per_mol": 1321, "highest_polar_longitudinal_frequency_cm-1": 298, "lines": [{"frequency_cm-1": 68, "symmetry": "Bg", "relative_intensity": null, "raman_active": true, "kinetic_energy": "La 95%"}, {"frequency_cm-1": 72, "symmetry": "Ag", "relative_intensity": null, "raman_active": true, "kinetic_energy": "La 95%"}, {"frequency_cm-1": 79, "symmetry": "Bu (⊥ b)", "relative_intensity": 0, "raman_active": false, "kinetic_energy": "La 91%"}, {"frequency_cm-1": 82, "symmetry": "Ag", "relative_intensity": null, "raman_active": true, "kinetic_energy": "La 96%"}, {"frequency_cm-1": 84, "symmetry": "Au (∥ b)", "relative_intensity": 3, "raman_active": false, "kinetic_energy": "La 88%"}, {"frequency_cm-1": 104, "symmetry": "Bg", "relative_intensity": null, "raman_active": true, "kinetic_energy": "La 92%"}, {"frequency_cm-1": 119, "symmetry": "Bu (⊥ b)", "relative_intensity": 23, "raman_active": false, "kinetic_energy": "S 85%, La 15%", "motion": "shifts S₂ groups"}, {"frequency_cm-1": 123, "symmetry": "Au (∥ b)", "relative_intensity": 17, "raman_active": false, "kinetic_energy": "S 85%, La 15%", "motion": "shifts S₂ groups"}, {"frequency_cm-1": 133, "symmetry": "Bu (⊥ b)", "relative_intensity": 15, "raman_active": false, "kinetic_energy": "S 91%", "motion": "shifts S₂ groups"}, {"frequency_cm-1": 146, "symmetry": "Au (∥ b)", "relative_intensity": 31, "raman_active": false, "kinetic_energy": "S 76%, La 24%"}, {"frequency_cm-1": 151, "symmetry": "Bg", "relative_intensity": null, "raman_active": true, "kinetic_energy": "La 81%, S 19%"}, {"frequency_cm-1": 151, "symmetry": "Bu (⊥ b)", "relative_intensity": 44, "raman_active": false, "kinetic_energy": "S 87%", "motion": "stretches La–S"}, {"frequency_cm-1": 154, "symmetry": "Au (∥ b)", "relative_intensity": 8, "raman_active": false, "kinetic_energy": "La 63%, S 37%"}, {"frequency_cm-1": 155, "symmetry": "Ag", "relative_intensity": null, "raman_active": true, "kinetic_energy": "La 88%"}, {"frequency_cm-1": 163, "symmetry": "Ag", "relative_intensity": null, "raman_active": true, "kinetic_energy": "S 88%", "motion": "stretches La–S"}, {"frequency_cm-1": 169, "symmetry": "Au (∥ b)", "relative_intensity": 2, "raman_active": false, "kinetic_energy": "S 83%, La 17%", "motion": "shifts S₂ groups"}, {"frequency_cm-1": 191, "symmetry": "Bg", "relative_intensity": null, "raman_active": true, "kinetic_energy": "S 82%, La 18%", "motion": "stretches La–S"}, {"frequency_cm-1": 197, "symmetry": "Bu (⊥ b)", "relative_intensity": 100, "raman_active": false, "kinetic_energy": "S 71%, La 29%", "motion": "stretches La–S"}, {"frequency_cm-1": 205, "symmetry": "Au (∥ b)", "relative_intensity": 14, "raman_active": false, "kinetic_energy": "S 85%, La 15%", "motion": "stretches La–S"}, {"frequency_cm-1": 214, "symmetry": "Bg", "relative_intensity": null, "raman_active": true, "kinetic_energy": "S 96%"}, {"frequency_cm-1": 224, "symmetry": "Au (∥ b)", "relative_intensity": 35, "raman_active": false, "kinetic_energy": "S 93%", "motion": "stretches La–S"}, {"frequency_cm-1": 235, "symmetry": "Bu (⊥ b)", "relative_intensity": 50, "raman_active": false, "kinetic_energy": "S 93%", "motion": "stretches La–S"}, {"frequency_cm-1": 237, "symmetry": "Ag", "relative_intensity": null, "raman_active": true, "kinetic_energy": "S 100%"}, {"frequency_cm-1": 244, "symmetry": "Ag", "relative_intensity": null, "raman_active": true, "kinetic_energy": "S 96%", "motion": "stretches La–S"}, {"frequency_cm-1": 249, "symmetry": "Ag", "relative_intensity": null, "raman_active": true, "kinetic_energy": "S 96%", "motion": "turns S₂ groups"}, {"frequency_cm-1": 251, "symmetry": "Bg", "relative_intensity": null, "raman_active": true, "kinetic_energy": "S 94%", "motion": "turns S₂ groups"}, {"frequency_cm-1": 261, "symmetry": "Bu (⊥ b)", "relative_intensity": 1, "raman_active": false, "kinetic_energy": "S 100%", "motion": "stretches La–S"}, {"frequency_cm-1": 264, "symmetry": "Bg", "relative_intensity": null, "raman_active": true, "kinetic_energy": "S 98%", "motion": "turns S₂ groups"}, {"frequency_cm-1": 282, "symmetry": "Au (∥ b)", "relative_intensity": 6, "raman_active": false, "kinetic_energy": "S 97%", "motion": "stretches La–S"}, {"frequency_cm-1": 285, "symmetry": "Ag", "relative_intensity": null, "raman_active": true, "kinetic_energy": "S 100%", "motion": "turns S₂ groups"}, {"frequency_cm-1": 294, "symmetry": "Bg", "relative_intensity": null, "raman_active": true, "kinetic_energy": "S 98%", "motion": "stretches La–S"}, {"frequency_cm-1": 408, "symmetry": "Bg", "relative_intensity": null, "raman_active": true, "kinetic_energy": "S 100%", "motion": "stretches S–S"}, {"frequency_cm-1": 421, "symmetry": "Ag", "relative_intensity": null, "raman_active": true, "kinetic_energy": "S 100%", "motion": "stretches S–S"}]}, "structure": {"cell": {"a": 8.215, "b": 4.15, "c": 8.227, "beta": 90.09}, "sites": [["La", "4e", 0.2232, 0.2081, 0.3695], ["S", "4e", 0.1347, 0.7351, 0.1261], ["S", "4e", 0.4973, 0.65, 0.3954]], "relaxed_in": "r²SCAN", "starting_structure": "a calculated one from the Materials Project"}, "ground_state": {"method": "r²SCAN", "program": "dft", "energy_above_hull_meV_per_atom": 0, "magnetic_order": "none"}, "notes_on_the_results": {"notes": ["The Born charges, as means over directions and each element's atoms, are 4.19 for La and −2.10 for S.", "The remaining notes are on the crystal's structure and ground state.", "At its size, the gap in r²SCAN is typically 20 to 40% too narrow, by our tests, and can be under half the real one."]}, "run_times": {"this_property": ["r²SCAN DFPT Γ-point phonons, permittivity and Born charges with their ground state (12 atoms, 80 k-points, further k-points of its own for the field's response): 92 s on 16 vCPUs (AMD EPYC)."]}}